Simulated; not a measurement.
{"formula": "CaPdAl", "space_group": "Pbcm", "property": "plasma frequency and Fermi velocity", "method": {"name": "r²SCAN", "program": "The DFT code and BoltzTraP2 26.3.1", "known_error": "In our tests on 28 metals, its plasma frequencies missed the measured ones by 13% in the median and were mostly too high, most of all in the magnets Fe and FeSn, at 1.7 and 2.6 times the measured."}, "notes": ["BoltzTraP2 interpolated the bands from 2556 irreducible k-points. The sums over the Fermi surface are at 300 K, without spin–orbit coupling. The plasma frequency is Drude's, unscreened. All electrons are taken to have one mean free path λ, which isn't calculated. Correlations that make electrons heavier are left out."], "caution": "Some of these results are doubtful; see the notes after them.", "values": {"plasma_frequency_eV": 3.84, "rms_fermi_velocity_1e5_m_per_s": 5.8, "resistivity_times_mean_free_path_1e-16_ohm_m2": 21.0, "lowest_plasma_frequency_eV": 2.41, "highest_plasma_frequency_eV": 5.03, "resistivity_times_mean_free_path_along_best_axis_1e-16_ohm_m2": 13.8, "resistivity_times_mean_free_path_along_worst_axis_1e-16_ohm_m2": 43.6}, "structure": {"cell": {"a": 5.707, "b": 7.858, "c": 5.578}, "sites": [["Ca", "4d", 0.1371, 0.0993, 0.25], ["Pd", "4d", 0.3729, 0.476, 0.25], ["Al", "4c", 0.6045, 0.25, 0]], "relaxed_in": "r²SCAN", "starting_structure": "a calculated one from the Materials Project"}, "ground_state": {"method": "r²SCAN", "program": "dft", "energy_above_hull_meV_per_atom": 0, "magnetic_order": "none"}, "notes_on_the_results": {"notes": ["The plasma frequency is 5.03 eV along b, 3.63 along c and 2.41 along a, with a root mean square of 3.84.", "The resistivity times λ is 13.8 × 10⁻¹⁶ Ω m² along b, 21.0 along c and 43.6 along a, with a harmonic mean of 21.0.", "A check of the slopes at some points suggests that the interpolation makes the plasma frequency about 3% too high."]}, "run_times": {"this_property": ["r²SCAN single point with band energies, 10 runs (12 atoms, 200 k-points): from 6 s (bands at 60 k-points) to 91 s (bands at 972 k-points) on 16 vCPUs, summing to 6.4 min.", "BoltzTraP2, band interpolation and Boltzmann transport, 5 runs (12 atoms): from 3 s (4 bands, 60 irreducible k-points) to 33 s (6 bands, 2,556 irreducible k-points) on 4 vCPUs (Intel Xeon), summing to 51 s.", "Together these used 1.8 vCPU-hours."]}}